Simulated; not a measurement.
{"formula": "BaSi4O9", "space_group": "P321", "property": "Pockels effect", "method": {"name": "r²SCAN perturbation theory for χ⁽²⁾, the Raman tensors, the Born charges and the vibrations at Γ, in a clamped cell at 0 K and at low optical frequency", "program": "The DFT code, with our own scripts for combining those by Veithen, Gonze and Ghosez's formula", "known_error": "In our tests on ten bulk crystals with gaps over 1.5 eV in r²SCAN, a main entry was typically 16% from the measured one and 0.6 to 1.3 times it, but three or four times off against films of AlN and GaN, and other entries were rougher."}, "notes": ["r is in Voigt's notation, with x along a and z along c. Symmetry gives the entries that aren't listed, and all change sign in the inverted crystal.", "Each largest value is over all polarisations of the light and directions of the field. The field's sense, which isn't given, is the one that makes r positive, and its parts' signs follow that.", "A field E changes the refractive index n by −n³rE/2.", "A direction in square brackets is a lattice vector's.", "The remaining notes are on the crystal's structure and ground state.", "The measured crystal that matches it was made under high pressure, and may be only metastable at normal pressure.", "A real form can lie above another if it is made at high pressure or temperature. DFT can also misrank two forms, as r²SCAN puts rutile above anatase, and hcp Co above bcc.", "The gap in r²SCAN is typically 20 to 30% too narrow, by our tests."], "values": {"largest_r_pm_per_V": 0.9, "largest_n3r_pm_per_V": 4.46, "largest_n3r_over_the_permittivity_along_the_field_pm_per_V": 0.54, "of_the_largest_r": {"light_polarised": "at θ = 86° from z and φ = −30° from x", "field": "along [110]", "electrons_part_pm_per_V": 0.21, "ions_part_pm_per_V": 0.69, "clamped_permittivity_along_the_field": 8.27, "vibrations_that_give_most": [{"frequency_cm-1": 125, "part_pm_per_V": 0.6, "kinetic_energy": "65% on Ba, 21% on O and 15% on Si"}]}, "r_pm_per_V": {"r11": 0.9, "r41": -0.07}, "electrons_parts_pm_per_V": {"r11": 0.21, "r41": 0.0}, "ions_parts_pm_per_V": {"r11": 0.69, "r41": -0.07}, "refractive_indices_for_light_polarised": {"across c": 1.704, "along c": 1.667}}, "structure": {"cell": {"a": 11.266, "c": 4.487}, "sites": [["Ba", "3e", 0.3343, 0, 0], ["Si", "1a", 0, 0, 0], ["Si", "2d", "1/3", "2/3", 0.9032], ["Si", "3f", 0.8188, 0, 0.5], ["Si", "6g", 0.1477, 0.6649, 0.4125], ["O", "3f", 0.5289, 0, 0.5], ["O", "6g", 0.0713, 0.1491, 0.7657], ["O", "6g", 0.1114, 0.7863, 0.33], ["O", "6g", 0.186, 0.6018, 0.1308], ["O", "6g", 0.2586, 0.7406, 0.6759]], "relaxed_in": "r²SCAN", "starting_structure": "a measured one from the Crystallography Open Database"}, "ground_state": {"method": "r²SCAN", "program": "dft", "energy_above_hull_meV_per_atom": 30, "magnetic_order": "none"}, "notes_on_the_results": {"notes": ["The electrons' response keeps r²SCAN's own gap, which is about 5.3 eV on its k-mesh, though a mesh can miss the band edges. The cell is clamped, as above its acoustic resonances, so the part that a piezoelectric strain adds is left out.", "The product n³r is largest for about the same light and field as r.", "The ratio of n³r to the clamped permittivity along the field is largest for about the same light and field as r.", "The remaining notes are on the crystal's structure and ground state.", "The crystal's relaxation began in space group P3 with 42 atoms in the primitive cell, and ended within 0.03 Å of the higher symmetry of space group P321.", "Another structure of this formula, one from the Materials Project in space group P-6c2, lies 21 meV per atom below the crystal."]}, "run_times": {"this_property": ["r²SCAN DFPT Raman tensors and χ⁽²⁾ with their ground state (42 atoms, 16 k-points, 54-point k-mesh for the density and further k-points of its own for the field's response): 2.5 min on 16 vCPUs (AMD EPYC).", "r²SCAN DFPT Γ-point phonons, permittivity and Born charges with their ground state (42 atoms, 20 k-points, 20-point k-mesh for the density and further k-points of its own for the field's response): 2.5 min on 16 vCPUs (AMD EPYC).", "Together these used 79 vCPU-minutes."]}}